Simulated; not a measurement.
{"formula": "CdS", "space_group": "P6_3mc", "property": "Seebeck coefficient against doping and temperature", "of": {"carriers": "electrons"}, "method": {"name": "Boltzmann equation at a constant relaxation time, on r²SCAN's bands with spin–orbit coupling and without rVV10", "program": "The DFT code and BoltzTraP2 26.3.1", "known_error": "In our only tests with gaps over 1 eV in r²SCAN, on three oxides and TiCoSb, whose gaps reach 2.2 eV, it fell short of all 14 measured coefficients, typically by a third."}, "notes": ["BoltzTraP2 interpolated the bands from 78 k-points that symmetry leaves distinct, and misses further points near the edges by about 2 meV.", "Each mass is that of one parabolic band with as many electrons and the same conductivity or Seebeck coefficient.", "The values without an axis are for grains of all orientations side by side.", "While one sign of carrier conducts, the coefficient depends on how the relaxation time changes with energy, and not on its length. The second set of values has scattering in proportion to the density of states, which in doped crystals missed measurements by more, nearly always falling short, and sometimes had the wrong sign.", "The highest power factor is sought among the dopings of 10¹⁷ to 10²¹ per cm³ that give the coefficient the carriers' own sign, and leave the Fermi level within 0.5 eV of the gap.", "Doping only moves the Fermi level in the static crystal's bands, which is crude at 10²¹ per cm³. Phonon drag and polarons are left out, and whether the crystal can be so doped or so heated isn't calculated.", "The remaining notes are on the crystal's structure and ground state.", "The gap in r²SCAN+rVV10 is typically 20 to 30% too narrow, by our tests."], "caution": "Some of these results are doubtful; see the notes after them.", "structure": {"cell": {"a": 4.146, "c": 6.731}, "sites": [["Cd", "2b", "1/3", "2/3", 0], ["S", "2b", "1/3", "2/3", 0.3773]], "relaxed_in": "r²SCAN+rVV10", "starting_structure": "a measured one from the Crystallography Open Database"}, "values": {"net_doping_per_cm3": [1e+18, 1e+19, 1e+20, 1e+21], "seebeck_coefficient_microvolt_per_K": {"300 K": [-263, -100, -27, null], "600 K": [-354, -171, -54, null], "900 K": [-410, -221, -79, null]}, "seebeck_coefficient_with_scattering_by_density_of_states_microvolt_per_K": {"300 K": [-213, -64, -9, null], "600 K": [-299, -121, -20, null], "900 K": [-351, -164, -34, null]}, "seebeck_coefficient_by_axis_microvolt_per_K": {"a": {"300 K": [-263, -100, -27, null], "600 K": [-354, -171, -54, null], "900 K": [-410, -220, -79, null]}, "c": {"300 K": [-264, -100, -27, null], "600 K": [-354, -171, -54, null], "900 K": [-410, -221, -79, null]}}, "conductivity_over_relaxation_time_1e18_per_ohm_m_s": {"300 K": [0.16, 1.5, 12, null], "600 K": [0.15, 1.5, 12, null], "900 K": [0.14, 1.4, 11, null]}, "conductivity_over_relaxation_time_by_axis_1e18_per_ohm_m_s": {"a": {"300 K": [0.16, 1.5, 11, null], "600 K": [0.15, 1.4, 11, null], "900 K": [0.14, 1.3, 11, null]}, "c": {"300 K": [0.17, 1.6, 12, null], "600 K": [0.16, 1.5, 12, null], "900 K": [0.15, 1.5, 12, null]}}, "undoped_seebeck_coefficient_microvolt_per_K": {"900 K": -683}, "undoped_seebeck_coefficient_with_scattering_by_density_of_states_microvolt_per_K": {"900 K": -910}, "undoped_seebeck_coefficient_by_axis_microvolt_per_K": {"a": {"900 K": -673}, "c": {"900 K": -702}}, "undoped_conductivity_over_relaxation_time_1e18_per_ohm_m_s": {"900 K": 0.00022}, "undoped_conductivity_over_relaxation_time_by_axis_1e18_per_ohm_m_s": {"a": {"900 K": 0.00022}, "c": {"900 K": 0.00023}}, "undoped_carriers_of_each_sign_per_cm3": {"900 K": 1400000000000000.0}, "fermi_level_above_the_conduction_band_bottom_eV": {"300 K": [-0.01, 0.09, 0.39, null], "600 K": [-0.08, 0.07, 0.39, null], "900 K": [-0.17, 0.03, 0.37, null]}, "conductivity_mass_in_electron_masses": {"300 K": [0.17, 0.18, 0.24, null], "600 K": [0.18, 0.19, 0.24, null], "900 K": [0.2, 0.2, 0.25, null]}, "seebeck_mass_in_electron_masses": {"300 K": [0.16, 0.17, 0.19, null], "600 K": [0.17, 0.17, 0.2, null], "900 K": [0.17, 0.18, 0.2, null]}, "highest_power_factor_over_relaxation_time_1e10_W_per_m_K2_s": {"300 K": 1.6, "600 K": 4.4, "900 K": 8.0}, "doping_at_that_power_factor_per_cm3": {"300 K": 6e+18, "600 K": 2e+19, "900 K": 3e+19}, "seebeck_coefficient_at_that_power_factor_microvolt_per_K": {"300 K": -134, "600 K": -135, "900 K": -137}, "gap_of_these_bands_eV": 1.66}, "ground_state": {"method": "r²SCAN+rVV10", "program": "dft", "energy_above_hull_meV_per_atom": 0, "magnetic_order": "none"}, "notes_on_the_results": {"notes": ["The bands have a gap of 1.66 eV, against a gap of 1.67 eV without spin–orbit coupling.", "Within 0.3 eV of their bottom, the conduction bands have minima at Γ (one valley).", "The undoped values hang on the gap, and the coefficient above all on the assumption that electrons and holes have the same relaxation time. At 900 K they hold only for a perfect crystal, since a real one's defects can outnumber so few carriers. At 900 K the coefficient can be tens of μV/K off, since the sums count no state over 18 kT from the Fermi level. At 300 and 600 K the gap is too wide for the sums to give them.", "A null Seebeck coefficient at one doping is where the Fermi level would lie over 0.5 eV beyond the gap, which wasn't calculated."]}, "run_times": {"this_property": ["r²SCAN single point, 2 runs (4 atoms): 2 s (144 k-points) and 5 s (486 k-points) on 4 vCPUs (Intel Xeon).", "r²SCAN single point with band energies, 2 runs (4 atoms, 144 k-points): 3 s (bands at 3 k-points) and 7 s (bands at 64 k-points) on 4 vCPUs (Intel Xeon).", "r²SCAN+SOC single point with band energies, 3 runs (4 atoms, 144 k-points): from 23 s (bands at 13 k-points) to 43 s (bands at 48 k-points) on 4 vCPUs, summing to 1.8 min.", "BoltzTraP2, band interpolation and Boltzmann transport (4 atoms, 12 bands, 78 irreducible k-points): 9 s on 4 vCPUs (AMD EPYC).", "BoltzTraP2, band interpolation and search for valleys (4 atoms, 12 bands, 78 irreducible k-points): 5 s on 4 vCPUs (AMD EPYC).", "Together these used 9.1 vCPU-minutes."]}}